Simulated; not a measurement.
{"formula": "La3InC", "space_group": "Pm-3m", "property": "phonon spectrum", "method": {"name": "harmonic phonons by finite displacements in r²SCAN", "program": "Our DFT code for the forces and phonopy 4.13 for the interpolation, with our own scripts for the force constants and sums", "known_error": "In our tests of r²SCAN, 11 of 136 crystals with a measured structure had an imaginary mode, and in 7 crystals whose lowest mode was at 20i to 73i cm⁻¹, VASP's lay within 9 cm⁻¹ of it."}, "notes": ["The force constants are from frozen waves at 6 distinct wavevectors, on a superlattice that is at least 18 Å across.", "The electrons are smeared by 0.15 eV, which weakens any anomaly that comes from the Fermi surface.", "The zone's boundary is listed only where a wave doubles the cell.", "In a metal an imaginary mode can depend on the functional: in our test on a compound without moments, one of about 70i cm⁻¹ in r²SCAN was a real 75 in PBEsol.", "The k-points can move a metal's low modes far: in our tests a denser mesh raised one by half in one metal, and made a large imaginary one real in another.", "The dispersion's lines are in the reciprocal axes of the conventional cell, and run from Γ up to the wave that doubles the primitive cell. A point with * is interpolated, which is least sure for the lowest branches, and can make a real mode imaginary.", "A negative frequency is an imaginary one."], "caution": "Some of these results are doubtful; see the notes after them.", "structure": {"cell": {"a": 5.252}, "sites": [["La", "3c", 0, 0.5, 0.5], ["In", "1a", 0, 0, 0], ["C", "1b", 0.5, 0.5, 0.5]], "relaxed_in": "r²SCAN", "starting_structure": "a calculated one from the Materials Project"}, "values": {"has_imaginary_modes": true, "most_imaginary_frequency_cm-1": -242, "most_imaginary_at": "Γ", "highest_frequency_cm-1": 386, "optical_frequencies_at_gamma_cm-1": [-242, -242, -242, -37, -37, -37, 73, 73, 73, 133, 133, 133], "frequencies_at_zone_boundary_cm-1": {"X": [-112, -112, 56, 60, 60, 72, 72, 81, 81, 83, 91, 114, 114, 129, 379], "R": [-21, -21, -21, 70, 70, 70, 101, 101, 102, 102, 102, 185, 386, 386, 386], "M": [20, 69, 69, 69, 69, 78, 81, 81, 99, 107, 108, 156, 205, 371, 371]}, "dispersion_cm-1": {"(ζ, 0, 0)": {"ζ = 0": [-242, -242, -242, -37, -37, -37, 0, 0, 0, 73, 73, 73, 133, 133, 133], "ζ = 1/8*": [-218, -218, -172, -28, -28, -28, 20, 20, 35, 74, 74, 77, 131, 131, 135], "ζ = 1/4*": [-163, -163, 27, 34, 34, 38, 38, 53, 77, 77, 85, 122, 126, 126, 214], "ζ = 3/8*": [-123, -123, 49, 52, 52, 65, 65, 74, 79, 79, 91, 118, 118, 128, 338], "ζ = 1/2": [-112, -112, 56, 60, 60, 72, 72, 81, 81, 83, 91, 114, 114, 129, 379]}, "(ζ, ζ, 0)": {"ζ = 0": [-242, -242, -242, -37, -37, -37, 0, 0, 0, 73, 73, 73, 133, 133, 133], "ζ = 1/8*": [-190, -156, -130, -22, -17, 6, 28, 32, 49, 75, 78, 79, 130, 130, 138], "ζ = 1/4": [27, 39, 44, 46, 48, 71, 75, 77, 90, 92, 111, 123, 137, 228, 261], "ζ = 3/8*": [28, 62, 63, 64, 66, 78, 79, 80, 102, 102, 112, 150, 188, 337, 349], "ζ = 1/2": [20, 69, 69, 69, 69, 78, 81, 81, 99, 107, 108, 156, 205, 371, 371]}, "(ζ, ζ, ζ)": {"ζ = 0": [-242, -242, -242, -37, -37, -37, 0, 0, 0, 73, 73, 73, 133, 133, 133], "ζ = 1/8*": [-122, -122, -71, -17, 20, 20, 39, 39, 63, 80, 80, 82, 128, 128, 141], "ζ = 1/4*": [27, 38, 38, 69, 69, 78, 81, 81, 93, 110, 110, 151, 267, 267, 298], "ζ = 3/8*": [12, 24, 24, 72, 72, 76, 96, 96, 101, 103, 103, 175, 360, 360, 369], "ζ = 1/2": [-21, -21, -21, 70, 70, 70, 101, 101, 102, 102, 102, 185, 386, 386, 386]}}, "density_of_states": {"bin_width_cm-1": 20, "percent_of_modes": [2, 9, 11, 22, 12, 14, 4, 4, 2, 1, 1, 1, 1, 1, 1, 1, 2, 1, 4, 0], "percent_imaginary": 4.7}, "mean_frequency_cm-1": null, "zero_point_energy_meV_per_atom": null, "vibrational_entropy_J_per_K_mol_atoms": null, "isochoric_heat_capacity_J_per_K_mol_atoms": null}, "ground_state": {"method": "r²SCAN", "program": "our DFT code", "energy_above_hull_meV_per_atom": 6, "magnetic_order": "none"}, "notes_on_the_results": {"notes": ["The imaginary modes weren't calculated again with more k-points, although too few can make one where the bands are steep.", "There are imaginary modes at 3 of the 6 wavevectors that were calculated. The lowest calculated mode is 242i cm⁻¹ at Γ. It has 95% of its kinetic energy on C. C moves furthest. So the crystal, as calculated, would distort at 0 K, unless zero-point motion prevents it. Heat can make such a structure stable, which harmonic phonons can't show.", "The sums over the modes don't count as values, since they need every mode to be real. With every imaginary mode, which is 4.7% of all, taken as a real one of the same size, the sums over the zone give a mean frequency of 115 cm⁻¹, a zero-point energy of 21.3 meV per atom, and at 298 K an entropy of 46.7 and a heat capacity of 24.0 J/(K·mol of atoms)."]}, "run_times": {"this_property": ["Our DFT code, r²SCAN single point (5 atoms, 864 k-points): 15 s on 4 vCPUs (Intel Xeon).", "Our DFT code, r²SCAN single point, 15 runs: from 13 s (5 atoms, 864 k-points) to 3.0 min (20 atoms, 216 k-points) on 16 vCPUs, summing to 14 min.", "phonopy, phonon spectrum and thermal properties from given force constants (5 atoms): 2 s on 4 vCPUs (Intel Xeon).", "phonopy, phonon density of states from given force constants (5 atoms): 1 s on 4 vCPUs (Intel Xeon).", "phonopy, phonon dispersion from given force constants (5 atoms): 2 s on 4 vCPUs (Intel Xeon).", "Together these used 3.9 vCPU-hours."]}}